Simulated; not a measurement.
{"formula": "Ba3Sb2", "space_group": "I-42d", "property": "spin–orbit splittings at the band edges", "method": {"name": "r²SCAN with spin–orbit coupling", "program": "dft", "known_error": "In our tests on 11 semiconductors with no atom heavier than tellurium, r²SCAN's split-off energies were typically 5% under the measured ones (in Carrier and Wei, arXiv:cond-mat/0403409), while its gaps are usually too narrow, and its spin splittings have had only one test against measurement (Sakano et al., arXiv:1205.3005)."}, "notes": ["The bands, and so the gap, were made self-consistent with spin–orbit coupling, with no atom moved.", "The remaining notes are on the crystal's structure and ground state.", "The ground state's band edges weren't searched for again with spin–orbit coupling, so its gap with that may be too wide. The ground state's two gaps alone don't show whether spin–orbit coupling has inverted the bands.", "With spin–orbit coupling a gap in r²SCAN+rVV10 is usually too narrow, unless the bands are inverted, so it needn't be nearer the real one than the gap without."], "caution": "Some of these results are doubtful; see the notes after them.", "structure": {"cell": {"a": 10.502, "c": 31.499}, "sites": [["Ba", "16e", 0.0685, 0.1814, 0.0663], ["Ba", "16e", 0.0729, 0.1866, 0.3921], ["Ba", "16e", 0.0841, 0.1584, 0.7326], ["Sb", "8c", 0, 0, 0.1654], ["Sb", "8d", 0.3794, 0.25, 0.125], ["Sb", "16e", 0.1403, 0.2425, 0.2885]], "relaxed_in": "r²SCAN+rVV10", "starting_structure": "a guess, made by putting other elements into another crystal's structure, and relaxing or resizing it with learned potentials"}, "values": {"r²SCAN_gap_without_the_coupling_eV": 0.37, "r²SCAN_gap_with_the_coupling_eV": 0.27, "valence_top_at": "Γ", "conduction_bottom_at": "Γ", "valence_spin_splitting_meV": 0, "valence_spin_splitting_coefficient_α_eV_Å": "under 0.05", "conduction_spin_splitting_meV": 0, "conduction_spin_splitting_coefficient_α_eV_Å": "under 0.05"}, "ground_state": {"method": "r²SCAN+rVV10", "program": "dft", "energy_above_hull_meV_per_atom": 0, "magnetic_order": "none"}, "notes_on_the_results": {"notes": ["In so narrow a gap the coupling may have inverted the bands, which this calculation doesn't check.", "Without the coupling, the valence edge at Γ has three levels within 192 meV. With it, the second pair of levels there lies 77 meV lower than the first, and the third 329 meV lower. The closest fit to one threefold level has a split-off energy of 228 meV. That doesn't count as a value, since without the coupling another level lies only 147 meV beyond them, and may be among those pairs.", "Without the coupling, the conduction edge isn't a threefold level that lies clear of the other bands, so it gets no split-off energy.", "Spins at the valence edge: the band's two branches lie within 1 meV of each other. Near Γ they have no splitting that is linear in k, or one with a coefficient under 0.05 eV Å. The fit gives about 0.008, which is too small to be resolved here.", "Spins at the conduction edge: the band's two branches lie within 1 meV of each other. Near Γ they have no splitting that is linear in k, or one with a coefficient under 0.05 eV Å. The fit gives about 0.013, which is too small to be resolved here.", "The remaining notes are on the crystal's structure and ground state.", "In r²SCAN+rVV10, a gap as narrow as this crystal's is often half the real one, or less."]}, "run_times": {"this_property": ["r²SCAN single point (40 atoms, 9 k-points): 27 s on 4 vCPUs (AMD EPYC).", "r²SCAN single point (40 atoms, 32 k-points): 24 s on 16 vCPUs (AMD EPYC).", "r²SCAN single point with band energies, 2 runs (40 atoms, 3×3×3 k-mesh): 19 s (bands at 3 k-points) and 67 s (bands at 31 k-points) on 16 vCPUs (AMD EPYC).", "r²SCAN+SOC single point with band energies (40 atoms, 9 k-points, with a search for the band edges over many further k-points): 8.0 min on 16 vCPUs (AMD EPYC).", "Together these used 2.7 vCPU-hours."]}}